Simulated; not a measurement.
{"formula": "Mg2CdZn2Te5", "space_group": "I-4m2", "property": "large polarons", "method": {"name": "r²SCAN+rVV10, by Fröhlich's model and Feynman's solution of it, from the band masses, the Born charges and the vibrations at Γ, with the response to a field in r²SCAN", "program": "dft", "known_error": "In our tests on six simple semiconductors and halides, the electrons' coupling lay within 20% of the value that follows from measurements in five (listed by Devreese, arXiv:cond-mat/0004497) and was half of it in CuCl (whose measured phonon we took from memory), and holes, edges of d or f bands and compounds of Pb, Bi or Po weren't tested."}, "notes": ["Spin–orbit coupling is left out. Where an edge is made of the levels of Te, other than s levels, it can change that carrier's mass severalfold, and the other values change with the mass.", "Masses are in electron masses, at the polar phonons' energy from each band edge, and α is the Fröhlich coupling. The model leaves out short-range forces, which can trap a carrier whatever its α.", "The remaining notes are on the crystal's structure and ground state.", "The gap in r²SCAN+rVV10 is typically 20 to 30% too narrow, by our tests.", "With spin–orbit coupling a gap in r²SCAN+rVV10 is usually too narrow, so it needn't be nearer the real one than the gap without."], "values": {"electron_frohlich_coupling": 0.394, "electron_polaron_binding_meV": 11, "electron_polaron_mass_m_e": 0.16, "hole_frohlich_coupling": 0.804, "hole_polaron_binding_meV": 22, "hole_polaron_mass_m_e": 0.63, "mean_longitudinal_polar_phonon_meV": 27}, "structure": {"cell": {"a": 4.446, "c": 31.845}, "sites": [["Mg", "4e", 0, 0, 0.1979], ["Cd", "2a", 0, 0, 0], ["Zn", "4e", 0, 0, 0.4005], ["Te", "2c", 0, 0.5, 0.25], ["Te", "4f", 0, 0.5, 0.0538], ["Te", "4f", 0, 0.5, 0.6456]], "relaxed_in": "r²SCAN+rVV10", "starting_structure": "a calculated one, made by putting other elements into a structure from the Materials Project or the Crystallography Open Database and relaxing it with the learned potential PET-OMat"}, "ground_state": {"method": "r²SCAN+rVV10", "program": "dft", "energy_above_hull_meV_per_atom": 15, "magnetic_order": "none"}, "notes_on_the_results": {"notes": ["ε∞ is 6.47 and ε₀ is 9.09, and 1/ε∞ − 1/ε₀, as a mean over directions, is 0.0445. The longitudinal polar modes that screen most lie between 21 and 37 meV.", "Electrons, at Γ: the conductivity mass is 0.15, and α uses ⟨√m⟩² = 0.15. Summed over the polar modes, α is 0.39, and with a mean phonon of 27 meV the length √(ħ/2mω) is 30.6 Å. The polaron is bound by 10.7 meV, and its mass is 0.16.", "Holes, at Γ: the conductivity mass is 0.54, and α uses ⟨√m⟩² = 0.63, over 2 bands. Summed over the polar modes, α is 0.80, and with a mean phonon of 27 meV the length √(ħ/2mω) is 14.9 Å. The polaron is bound by 22.0 meV, and its mass is 0.63. With the band's anisotropy, the coupling is taken to add to the polaron's mass as α = 0.94 would in a round band. By direction and band, the masses run from about 0.14 to 2.9 or more, so one mass stands for them only roughly."]}, "run_times": {"this_property": ["r²SCAN+rVV10 finite-difference Γ-point phonons with their ground state (10 atoms, 49 k-points): 2.9 min on 4 vCPUs (Intel Xeon 6975P-C).", "r²SCAN DFPT permittivity and Born charges with their ground state (10 atoms, 49 k-points, 200-point k-mesh for the density and further k-points of its own for the field's response): 44 s on 16 vCPUs (AMD EPYC).", "r²SCAN+rVV10 single point with band energies (10 atoms, 25 k-points, bands at 49 k-points): 7 s on 16 vCPUs (AMD EPYC).", "Together these used 25 vCPU-minutes."]}}